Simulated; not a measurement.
{"formula": "C2H8N4O4S2", "space_group": "P-1", "property": "electric field gradients and quadrupole couplings", "method": {"name": "r²SCAN+rVV10", "program": "dft", "known_error": "In our tests on 74 crystals, 83 quadrupole couplings of various elements lay typically 10% from the measured ones, and within 25% four times in five, though small ones can be far off."}, "notes": ["The gradients are for atoms at rest. Vzz is the tensor's principal value of largest size. A coupling is the size of eQVzz/h, for the isotope's tabulated quadrupole moment Q (Stone, IAEA, INDC(NDS)-0833, 2021). A site's number counts its element's sites in the structure's order.", "Our tests had no ²H, and no ¹⁴N in a molecule. Where water or a CH₃, NH₃ or NH₄ group turns, a measured coupling is an average, and can be far smaller.", "The remaining notes are on the crystal's structure and ground state.", "In a crystal of molecules, the gap in r²SCAN+rVV10 was typically 35 to 45% narrower than by G₀W₀ in our tests."], "caution": "Some of these results are doubtful; see the notes after them.", "structure": {"cell": {"a": 7.816, "b": 8.028, "c": 7.806, "alpha": 59.75, "beta": 66.17, "gamma": 88}, "sites": [["C", "2i", 0.0163, 0.0531, 0.2343], ["C", "2i", 0.2862, 0.2326, 0.2129], ["H", "2i", 0.0313, 0.7971, 0.2384], ["H", "2i", 0.0296, 0.3057, 0.2337], ["H", "2i", 0.2214, 0.8266, 0.7527], ["H", "2i", 0.2304, 0.0508, 0.7385], ["H", "2i", 0.2336, 0.9113, 0.2187], ["H", "2i", 0.2192, 0.4632, 0.2556], ["H", "2i", 0.4436, 0.4098, 0.232], ["H", "2i", 0.4652, 0.669, 0.345], ["O", "2i", 0.0314, 0.458, 0.7437], ["O", "2i", 0.3059, 0.5909, 0.7462], ["O", "2i", 0.3029, 0.3003, 0.7225], ["O", "2i", 0.3237, 0.6219, 0.4105], ["N", "2i", 0.0965, 0.9058, 0.2361], ["N", "2i", 0.1058, 0.2014, 0.2273], ["N", "2i", 0.1568, 0.9382, 0.7546], ["N", "2i", 0.3156, 0.3782, 0.2391], ["S", "2i", 0.2374, 0.4866, 0.6708], ["S", "2i", 0.4545, 0.1057, 0.1659]], "relaxed_in": "r²SCAN+rVV10", "starting_structure": "a measured one from the Crystallography Open Database"}, "values": {"sites": {"C1": {"Vzz_1e21_V_per_m2": 2.34, "asymmetry": 0.64}, "C2": {"Vzz_1e21_V_per_m2": -2.65, "asymmetry": 0.9}, "H1": {"Vzz_1e21_V_per_m2": 3.38, "asymmetry": 0.16, "isotope": "2H", "quadrupole_coupling_size_MHz": 0.233, "highest_NQR_line_MHz": 0.184}, "H2": {"Vzz_1e21_V_per_m2": 3.12, "asymmetry": 0.24, "isotope": "2H", "quadrupole_coupling_size_MHz": 0.216, "highest_NQR_line_MHz": 0.175}, "H3": {"Vzz_1e21_V_per_m2": 3.24, "asymmetry": 0.2, "isotope": "2H", "quadrupole_coupling_size_MHz": 0.224, "highest_NQR_line_MHz": 0.179}, "H4": {"Vzz_1e21_V_per_m2": 3.37, "asymmetry": 0.18, "isotope": "2H", "quadrupole_coupling_size_MHz": 0.233, "highest_NQR_line_MHz": 0.186}, "H5": {"Vzz_1e21_V_per_m2": 2.97, "asymmetry": 0.19, "isotope": "2H", "quadrupole_coupling_size_MHz": 0.205, "highest_NQR_line_MHz": 0.164}, "H6": {"Vzz_1e21_V_per_m2": 3.46, "asymmetry": 0.17, "isotope": "2H", "quadrupole_coupling_size_MHz": 0.239, "highest_NQR_line_MHz": 0.189}, "H7": {"Vzz_1e21_V_per_m2": 3.34, "asymmetry": 0.16, "isotope": "2H", "quadrupole_coupling_size_MHz": 0.231, "highest_NQR_line_MHz": 0.183}, "H8": {"Vzz_1e21_V_per_m2": 2.71, "asymmetry": 0.15, "isotope": "2H", "quadrupole_coupling_size_MHz": 0.187, "highest_NQR_line_MHz": 0.147}, "O1": {"Vzz_1e21_V_per_m2": 12.8, "asymmetry": 0.06, "isotope": "17O", "quadrupole_coupling_size_MHz": 7.95, "highest_NQR_line_MHz": 2.38}, "O2": {"Vzz_1e21_V_per_m2": 12.7, "asymmetry": 0.08, "isotope": "17O", "quadrupole_coupling_size_MHz": 7.88, "highest_NQR_line_MHz": 2.36}, "O3": {"Vzz_1e21_V_per_m2": 13.2, "asymmetry": 0.18, "isotope": "17O", "quadrupole_coupling_size_MHz": 8.16, "highest_NQR_line_MHz": 2.43}, "O4": {"Vzz_1e21_V_per_m2": 14.7, "asymmetry": 0.93, "isotope": "17O", "quadrupole_coupling_size_MHz": 9.09, "highest_NQR_line_MHz": 2.43}, "N1": {"Vzz_1e21_V_per_m2": -6.76, "asymmetry": 0.57, "Vzz_axis": "at 88° to the line to its nearest atom, an H", "isotope": "14N", "quadrupole_coupling_size_MHz": 3.34, "highest_NQR_line_MHz": 2.98}, "N2": {"Vzz_1e21_V_per_m2": -8.59, "asymmetry": 0.33, "Vzz_axis": "at 90° to the line to its nearest atom, an H", "isotope": "14N", "quadrupole_coupling_size_MHz": 4.25, "highest_NQR_line_MHz": 3.53}, "N3": {"Vzz_1e21_V_per_m2": -7.67, "asymmetry": 0.4, "Vzz_axis": "at 89° to the line to its nearest atom, an H", "isotope": "14N", "quadrupole_coupling_size_MHz": 3.79, "highest_NQR_line_MHz": 3.22}, "N4": {"Vzz_1e21_V_per_m2": -6.63, "asymmetry": 0.39, "Vzz_axis": "at 88° to the line to its nearest atom, an H", "isotope": "14N", "quadrupole_coupling_size_MHz": 3.28, "highest_NQR_line_MHz": 2.78}, "S1": {"Vzz_1e21_V_per_m2": 4.84, "asymmetry": 0.22, "isotope": "33S", "quadrupole_coupling_size_MHz": 8.13, "highest_NQR_line_MHz": 4.1}, "S2": {"Vzz_1e21_V_per_m2": 21.1, "asymmetry": 0.77, "isotope": "33S", "quadrupole_coupling_size_MHz": 35.4, "highest_NQR_line_MHz": 19.4}}}, "ground_state": {"method": "r²SCAN+rVV10", "program": "dft", "energy_above_hull_meV_per_atom": 68, "magnetic_order": "none"}, "notes_on_the_results": {"notes": ["By Löwdin's projections, N1's p orbital along the axis of Vzz holds 1.63 electrons, and the two across it 1.29 each on average; N2's p orbital along the axis of Vzz holds 1.61 electrons, and the two across it 1.23 each on average; N3's p orbital along the axis of Vzz holds 1.64 electrons, and the two across it 1.29 each on average. These counts move charge from anions to cations, so they compare only between sites with like neighbours, and to about 0.03 electron. In our tests such counts followed large changes of a gradient, but not always those of about 10%.", "Where the asymmetry is near 1, Vzz's sign and axis say little.", "The remaining notes are on the crystal's structure and ground state.", "Its volume ends 6% smaller than in the measured structure from which it began. The calculation leaves out thermal and zero-point expansion."]}, "run_times": {"this_property": ["r²SCAN+rVV10 single point with electric field gradients (40 atoms, 5×5×5 k-mesh): 20 s on 16 vCPUs (AMD EPYC).", "r²SCAN+rVV10 single point (40 atoms, 5×5×5 k-mesh): 33 s on 16 vCPUs (AMD EPYC).", "Together these used 14 vCPU-minutes."]}}